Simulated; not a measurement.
{"material": "W(110) on MoB(110) (α-MoB structure)", "family": "metal films on borides", "design": {"metal": "W(110)", "substrate": "MoB(110)"}, "interface": "W(110) on MoB(110) (α-MoB structure)", "metal_structure": "bcc", "model": "A clean film on a clean face, at 0 K. It is strained to a common cell with at least six of its atoms to a layer, and never to a smaller one or a multiple of that, even where the two lattices match, so it usually meets the face at many different sites. The work of adhesion is the work to part them, or twice the metal's surface energy if that is less. The contact angle follows from it by the Young–Dupré equation.", "method": "r²SCAN+rVV10 with PAW at 450 eV, in the DFT code. The learned potential PET-MAD searched for the face's reconstruction and the film's placing, and DFT relaxed the lowest that it found, with the ceramic's lower half held and the film's outer layers rigid. There is no dipole correction. Each material's crystal and surface energy, and an insulator's band edges, were calculated once beforehand, and aren't among this design's timed runs.", "check_against_measurements": {"summary": "The work of adhesion was compared with published wetting, mostly read at second hand (Samsonov 1973, Passerone 2006 and 2007, and others). Nearly all is of liquid drops, whose works were divided by 0.78, the median ratio of the liquids' measured tensions to the calculated surface energies. On 18 pairs, changes were 1.21 J/m² off, against 1.36 for predicting none. All 18 were calculated to wet fully, though 13 were measured at over 90°, perhaps on oxidised faces. Each value is then twice the metal's surface energy, whatever the substrate. With one disputed pair, Cu on TiB₂, the method is no better than predicting no change. The height is unchecked. Those pairs are all on TiB₂, ZrB₂ and HfB₂, so the other borides are unchecked, as are films of Sb, Bi and compounds.", "properties": {"work of adhesion": {"bar": "missed, with an error in a change of 1.21 J/m² where at most 0.45 was allowed, and 55% of signs right where 80% were needed", "least_change_taken_as_resolved": "1.3 J/m²"}}}, "work_of_adhesion_J_per_m2": 4.64, "work_to_part_J_per_m2": 4.64, "work_to_part_before_sides_relax_J_per_m2": 5.64, "work_to_part_by_PET_MAD_J_per_m2": 3.98, "given_back_as_sides_relax_J_per_m2": {"film": 0.54, "ceramic": 0.46}, "contact_angle_degrees": 79, "metal_surface_energy_J_per_m2": 3.91, "ceramic_surface_energy_mean_of_both_faces_J_per_m2": 3.14, "first_layer_above_highest_ceramic_atom_angstrom": 1.78, "first_layer_to_nearest_ceramic_atom": {"W–Mo": {"least_angstrom": 2.42, "mean_angstrom": 2.8, "film_atoms": 16, "film_atoms_near_the_least": 6, "near_means_within_angstrom": 0.35}, "W–B": {"least_angstrom": 2.16, "mean_angstrom": 2.54, "film_atoms": 16, "film_atoms_near_the_least": 9, "near_means_within_angstrom": 0.35}}, "in_the_top_angstrom_of_a_cell_of_the_bare_face": "4 B and 2 Mo", "area_angstrom2": 111.7, "film_principal_strains": [0.0376, -0.0474], "angle_as_laid_between_film_shortest_in_plane_bond_and_face_shortest_repeat_degrees": 23.1, "k_mesh": [3, 3, 1], "crystals": ["MoB is indexed in I41/amd, with a = 3.111 Å, c = 16.931 Å, as DFT relaxed it. It started from the Crystallography Open Database's entry 9008953, which PET-MAD relaxed first."], "structure_relaxed_by_PET_MAD": {"cell_angstrom": [[-9.854, 4.259, 0.0], [-6.533, -8.517, 0.0], [0.0, 0.0, 27.405]], "elements": ["Mo", "Mo", "Mo", "Mo", "Mo", "Mo", "B", "B", "B", "B", "B", "B", "Mo", "Mo", "Mo", "Mo", "Mo", "Mo", "B", "B", "B", "B", "B", "B", "Mo", "Mo", "Mo", "Mo", "Mo", "Mo", "B", "B", "B", "B", "B", "B", "Mo", "Mo", "Mo", "Mo", "Mo", "Mo", "B", "B", "B", "B", "B", "B", "Mo", "Mo", "Mo", "Mo", "Mo", "Mo", "B", "B", "B", "B", "B", "B", "Mo", "Mo", "Mo", "Mo", "Mo", "Mo", "B", "B", "B", "B", "B", "B", "Mo", "Mo", "Mo", "Mo", "Mo", "Mo", "B", "B", "B", "B", "B", "B", "Mo", "Mo", "Mo", "Mo", "Mo", "Mo", "B", "B", "B", "B", "B", "B", "W", "W", "W", "W", "W", "W", "W", "W", "W", "W", "W", "W", "W", "W", "W", "W", "W", "W", "W", "W", "W", "W", "W", "W", "W", "W", "W", "W", "W", "W", "W", "W", "W", "W", "W", "W", "W", "W", "W", "W", "W", "W", "W", "W", "W", "W", "W", "W", "W", "W", "W", "W", "W", "W", "W", "W", "W", "W", "W", "W", "W", "W", "W", "W"], "positions_angstrom": [[-13.674, -1.283, 5.65], [-12.567, -5.542, 5.65], [-4.927, -1.283, 5.65], [-11.459, -2.976, 5.649], [-3.82, 1.282, 5.649], [-2.713, -2.976, 5.649], [-11.356, -0.66, 5.5], [-10.249, -4.918, 5.5], [-2.609, -0.66, 5.5], [-13.776, -3.6, 5.5], [-6.136, 0.658, 5.5], [-5.03, -3.6, 5.5], [-5.914, -7.217, 6.621], [-8.128, 1.3, 6.621], [-7.021, -2.958, 6.621], [-9.366, -1.301, 6.621], [-8.26, -5.56, 6.621], [-10.473, 2.958, 6.621], [-9.33, -3.583, 6.202], [-1.691, 0.676, 6.202], [-10.437, 0.676, 6.202], [-5.947, -4.935, 6.207], [-14.693, -4.935, 6.207], [-7.054, -0.676, 6.207], [-13.116, -3.427, 7.715], [-5.476, 0.832, 7.715], [-4.369, -3.427, 7.715], [-12.018, -0.833, 7.715], [-10.911, -5.091, 7.715], [-3.271, -0.833, 7.715], [-10.742, -2.796, 7.713], [-9.635, -7.054, 7.713], [-11.849, 1.463, 7.713], [-4.539, -5.722, 7.712], [-6.753, 2.795, 7.712], [-5.646, -1.463, 7.712], [-6.494, -5.098, 8.771], [-8.708, 3.42, 8.771], [-7.601, -0.839, 8.771], [-8.786, -3.42, 8.771], [-7.679, -7.679, 8.771], [-9.893, 0.839, 8.771], [-10.02, -1.468, 8.771], [-8.913, -5.726, 8.771], [-1.274, -1.468, 8.771], [-15.113, -2.791, 8.771], [-7.473, 1.468, 8.771], [-6.366, -2.791, 8.771], [-13.684, -1.28, 9.927], [-12.6, -5.558, 9.898], [-4.946, -1.298, 9.962], [-11.437, -2.965, 9.877], [-3.808, 1.276, 9.933], [-2.68, -2.955, 9.973], [-11.317, -0.644, 9.92], [-10.211, -4.936, 9.899], [-2.572, -0.667, 9.963], [-13.817, -3.594, 9.911], [-6.184, 0.65, 9.925], [-5.048, -3.589, 9.965], [-5.927, -7.204, 10.955], [-8.154, 1.3, 10.956], [-7.022, -2.985, 10.997], [-9.335, -1.315, 10.881], [-8.232, -5.567, 10.935], [-10.456, 2.971, 11.026], [-9.512, -3.63, 10.924], [-1.866, 0.648, 10.988], [-10.573, 0.671, 10.977], [-5.751, -4.897, 10.984], [-14.522, -4.906, 10.944], [-6.905, -0.666, 10.943], [-13.098, -3.388, 12.111], [-5.548, 0.807, 12.184], [-4.371, -3.418, 12.346], [-11.935, -0.812, 12.151], [-10.928, -5.165, 12.086], [-3.244, -0.816, 12.288], [-10.8, -2.833, 12.115], [-9.688, -7.08, 12.195], [-11.895, 1.508, 12.355], [-4.47, -5.68, 12.178], [-6.709, 2.786, 12.188], [-5.591, -1.493, 12.302], [-6.561, -5.114, 13.048], [-8.649, 3.517, 13.044], [-7.698, -0.957, 12.99], [-8.868, -3.505, 13.029], [-7.589, -7.601, 13.066], [-9.832, 0.852, 13.118], [-9.968, -1.533, 12.968], [-9.001, -5.79, 13.148], [-1.214, -1.389, 13.341], [-14.97, -2.684, 13.205], [-7.548, 1.453, 13.145], [-6.425, -2.817, 13.32], [-10.1, 0.675, 15.555], [-12.491, 1.689, 14.795], [-12.965, -0.967, 14.979], [-13.39, -3.579, 15.045], [-15.0, 2.911, 14.663], [-15.292, 0.237, 15.172], [-15.815, -2.57, 15.251], [-16.33, -5.257, 15.313], [-17.372, 4.079, 15.328], [-17.665, 1.367, 15.272], [-18.185, -1.365, 15.235], [-18.731, -4.172, 15.154], [-20.287, 2.378, 15.056], [-20.63, -0.281, 15.027], [-21.034, -2.909, 14.968], [-23.507, -1.9, 15.182], [-8.564, 1.566, 17.527], [-11.141, 2.577, 17.478], [-11.571, -0.124, 17.447], [-11.884, -2.75, 17.344], [-13.551, 3.636, 17.329], [-13.942, 1.01, 17.334], [-14.328, -1.671, 17.378], [-14.732, -4.327, 17.431], [-15.93, 4.752, 17.399], [-16.352, 2.093, 17.424], [-16.787, -0.599, 17.451], [-17.236, -3.277, 17.464], [-18.86, 3.099, 17.481], [-19.272, 0.472, 17.402], [-19.68, -2.202, 17.367], [-22.096, -1.104, 17.368], [-10.044, 0.731, 19.67], [-12.508, 1.796, 19.67], [-12.909, -0.866, 19.67], [-13.311, -3.528, 19.67], [-14.971, 2.86, 19.67], [-15.373, 0.199, 19.67], [-15.774, -2.463, 19.67], [-16.176, -5.125, 19.67], [-17.434, 3.925, 19.67], [-17.836, 1.263, 19.67], [-18.238, -1.398, 19.67], [-18.639, -4.06, 19.67], [-20.299, 2.328, 19.67], [-20.701, -0.334, 19.67], [-21.103, -2.996, 19.67], [-23.566, -1.931, 19.67], [-8.612, 1.529, 21.905], [-11.075, 2.594, 21.905], [-11.477, -0.068, 21.905], [-11.878, -2.729, 21.905], [-13.538, 3.659, 21.905], [-13.94, 0.997, 21.905], [-14.342, -1.665, 21.905], [-14.743, -4.326, 21.905], [-16.002, 4.724, 21.905], [-16.404, 2.062, 21.905], [-16.805, -0.6, 21.905], [-17.207, -3.262, 21.905], [-18.867, 3.126, 21.905], [-19.268, 0.465, 21.905], [-19.67, -2.197, 21.905], [-22.133, -1.132, 21.905]]}, "structure_relaxed_by_DFT": {"cell_angstrom": [[-9.854, 4.259, 0.0], [-6.533, -8.517, 0.0], [0.0, 0.0, 27.405]], "elements": ["Mo", "Mo", "Mo", "Mo", "Mo", "Mo", "B", "B", "B", "B", "B", "B", "Mo", "Mo", "Mo", "Mo", "Mo", "Mo", "B", "B", "B", "B", "B", "B", "Mo", "Mo", "Mo", "Mo", "Mo", "Mo", "B", "B", "B", "B", "B", "B", "Mo", "Mo", "Mo", "Mo", "Mo", "Mo", "B", "B", "B", "B", "B", "B", "Mo", "Mo", "Mo", "Mo", "Mo", "Mo", "B", "B", "B", "B", "B", "B", "Mo", "Mo", "Mo", "Mo", "Mo", "Mo", "B", "B", "B", "B", "B", "B", "Mo", "Mo", "Mo", "Mo", "Mo", "Mo", "B", "B", "B", "B", "B", "B", "Mo", "Mo", "Mo", "Mo", "Mo", "Mo", "B", "B", "B", "B", "B", "B", "W", "W", "W", "W", "W", "W", "W", "W", "W", "W", "W", "W", "W", "W", "W", "W", "W", "W", "W", "W", "W", "W", "W", "W", "W", "W", "W", "W", "W", "W", "W", "W", "W", "W", "W", "W", "W", "W", "W", "W", "W", "W", "W", "W", "W", "W", "W", "W", "W", "W", "W", "W", "W", "W", "W", "W", "W", "W", "W", "W", "W", "W", "W", "W"], "positions_angstrom": [[-13.674, -1.283, 5.65], [-12.567, -5.542, 5.65], [-4.927, -1.283, 5.65], [-11.459, -2.976, 5.649], [-3.82, 1.282, 5.649], [-2.713, -2.976, 5.649], [-11.356, -0.66, 5.5], [-10.249, -4.918, 5.5], [-2.609, -0.66, 5.5], [-13.776, -3.6, 5.5], [-6.136, 0.658, 5.5], [-5.03, -3.6, 5.5], [-5.914, -7.217, 6.621], [-8.128, 1.3, 6.621], [-7.021, -2.958, 6.621], [-9.366, -1.301, 6.621], [-8.26, -5.56, 6.621], [-10.473, 2.958, 6.621], [-9.33, -3.583, 6.202], [-1.691, 0.676, 6.202], [-10.437, 0.676, 6.202], [-5.947, -4.935, 6.207], [-14.693, -4.935, 6.207], [-7.054, -0.676, 6.207], [-13.116, -3.427, 7.715], [-5.476, 0.832, 7.715], [-4.369, -3.427, 7.715], [-12.018, -0.833, 7.715], [-10.911, -5.091, 7.715], [-3.271, -0.833, 7.715], [-10.742, -2.796, 7.713], [-9.635, -7.054, 7.713], [-11.849, 1.463, 7.713], [-4.539, -5.722, 7.712], [-6.753, 2.795, 7.712], [-5.646, -1.463, 7.712], [-6.494, -5.098, 8.771], [-8.708, 3.42, 8.771], [-7.601, -0.839, 8.771], [-8.786, -3.42, 8.771], [-7.679, -7.679, 8.771], [-9.893, 0.839, 8.771], [-10.02, -1.468, 8.771], [-8.913, -5.726, 8.771], [-1.274, -1.468, 8.771], [-15.113, -2.791, 8.771], [-7.473, 1.468, 8.771], [-6.366, -2.791, 8.771], [-13.684, -1.278, 9.906], [-12.601, -5.558, 9.881], [-4.942, -1.293, 9.952], [-11.44, -2.976, 9.865], [-3.811, 1.28, 9.936], [-2.686, -2.955, 9.952], [-11.308, -0.652, 9.919], [-10.217, -4.935, 9.907], [-2.568, -0.666, 9.95], [-13.824, -3.596, 9.902], [-6.188, 0.659, 9.927], [-5.052, -3.581, 9.946], [-5.94, -7.195, 10.934], [-8.152, 1.299, 10.957], [-7.025, -2.986, 10.976], [-9.34, -1.324, 10.876], [-8.24, -5.561, 10.939], [-10.458, 2.977, 11.013], [-9.509, -3.636, 10.915], [-1.861, 0.657, 10.974], [-10.588, 0.683, 10.972], [-5.76, -4.894, 10.959], [-14.535, -4.908, 10.927], [-6.891, -0.677, 10.945], [-13.13, -3.385, 12.045], [-5.568, 0.812, 12.174], [-4.382, -3.412, 12.3], [-11.943, -0.834, 12.107], [-10.935, -5.154, 12.084], [-3.226, -0.818, 12.258], [-10.828, -2.85, 12.162], [-9.7, -7.08, 12.194], [-11.872, 1.5, 12.315], [-4.48, -5.673, 12.149], [-6.712, 2.793, 12.238], [-5.606, -1.478, 12.272], [-6.57, -5.09, 13.028], [-8.668, 3.544, 13.022], [-7.713, -0.972, 12.987], [-8.859, -3.502, 13.017], [-7.569, -7.598, 13.043], [-9.827, 0.836, 13.107], [-9.979, -1.519, 12.946], [-9.094, -5.796, 13.21], [-1.218, -1.382, 13.314], [-14.968, -2.67, 13.161], [-7.543, 1.408, 13.171], [-6.396, -2.808, 13.297], [-10.09, 0.684, 15.512], [-12.478, 1.721, 14.814], [-12.882, -0.896, 15.048], [-13.277, -3.474, 14.987], [-14.973, 2.953, 14.67], [-15.232, 0.264, 15.151], [-15.754, -2.554, 15.206], [-16.276, -5.232, 15.277], [-17.303, 4.187, 15.243], [-17.62, 1.377, 15.234], [-18.11, -1.332, 15.215], [-18.681, -4.166, 15.136], [-20.217, 2.385, 15.043], [-20.577, -0.266, 14.992], [-20.95, -2.88, 14.894], [-23.382, -1.787, 15.078], [-8.496, 1.612, 17.45], [-11.086, 2.61, 17.438], [-11.526, -0.084, 17.413], [-11.822, -2.725, 17.333], [-13.502, 3.675, 17.29], [-13.9, 1.053, 17.315], [-14.272, -1.633, 17.349], [-14.66, -4.286, 17.374], [-15.866, 4.796, 17.336], [-16.3, 2.147, 17.367], [-16.723, -0.562, 17.411], [-17.172, -3.241, 17.42], [-18.797, 3.146, 17.418], [-19.21, 0.509, 17.365], [-19.616, -2.167, 17.326], [-22.032, -1.066, 17.324], [-9.987, 0.767, 19.625], [-12.45, 1.832, 19.625], [-12.852, -0.83, 19.625], [-13.253, -3.492, 19.625], [-14.914, 2.896, 19.625], [-15.315, 0.235, 19.625], [-15.717, -2.427, 19.625], [-16.118, -5.089, 19.625], [-17.377, 3.961, 19.625], [-17.778, 1.299, 19.625], [-18.18, -1.362, 19.625], [-18.582, -4.024, 19.625], [-20.242, 2.364, 19.625], [-20.643, -0.298, 19.625], [-21.045, -2.959, 19.625], [-23.508, -1.895, 19.625], [-8.554, 1.566, 21.861], [-11.018, 2.63, 21.861], [-11.419, -0.031, 21.861], [-11.821, -2.693, 21.861], [-13.481, 3.695, 21.861], [-13.882, 1.033, 21.861], [-14.284, -1.628, 21.861], [-14.686, -4.29, 21.861], [-15.944, 4.76, 21.861], [-16.346, 2.098, 21.861], [-16.748, -0.564, 21.861], [-17.149, -3.225, 21.861], [-18.809, 3.163, 21.861], [-19.211, 0.501, 21.861], [-19.612, -2.161, 21.861], [-22.076, -1.096, 21.861]]}, "run_times": ["search of a film's placings with PET-MAD (160 atoms): 179 s on 16 vCPUs (AMD EPYC).", "r²SCAN+rVV10 relaxation of a slab, 5 runs (64 to 160 atoms): 42 to 771 s each on 16 vCPUs (AMD EPYC, Intel Xeon)."]}